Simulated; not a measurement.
{"formula": "Re4Si7", "space_group": "Cm", "property": "the band gap in LAK, TASK, mTASK or HLE17, semilocal stand-ins for a hybrid", "method": {"name": "a meta-GGA made for gaps, starting from the crystal as relaxed in r²SCAN", "program": "VASP 6.6.1", "settings": {"functional": "TASK"}, "run_in": "TASK", "in_general": "Each meta-GGA is self-consistent on the ground state's structure and magnetic order, without spin–orbit coupling. In our tests against measured gaps, mean errors for s–p semiconductors and wide-gap insulators were: TASK +0.1 and −0.5 eV, mTASK +0.4 and +0.5, LAK −0.2 and −2.4, HLE17 −0.3 and −1.7, and r²SCAN −0.6 and −2.5. All were low for oxides with empty d shells, and TASK averaged −0.7 in oxides and fluorides. VASP gives the levels, and our own scripts find the band edges. Any check in GPAW calls Libxc through a wrapper of our own for LAK and HLE17, and makes some of its PAW files afresh.", "caveats": ["The semiconductor called ReSi₂ lacks an eighth of that Si. This is Re₄Si₇, with those vacancies ordered."]}, "values": {"band_gap_in_TASK_in_eV": 0.1, "excess_of_the_least_direct_gap_over_the_band_gap_in_TASK_in_eV": 0.21}, "structure": {"cell": {"a": 23.149, "b": 3.141, "c": 8.287, "beta": 92.82}, "sites": [["Re", "2a", 0, 0, 0], ["Re", "2a", 0.1161, 0, 0.8585], ["Re", "2a", 0.2455, 0, 0.7395], ["Re", "2a", 0.3711, 0, 0.6078], ["Re", "2a", 0.4972, 0, 0.4774], ["Re", "2a", 0.6223, 0, 0.3676], ["Re", "2a", 0.7462, 0, 0.2566], ["Re", "2a", 0.8706, 0, 0.1137], ["Si", "2a", 0.0381, 0, 0.2838], ["Si", "2a", 0.0774, 0, 0.5743], ["Si", "2a", 0.1728, 0, 0.1298], ["Si", "2a", 0.2035, 0, 0.4497], ["Si", "2a", 0.3287, 0, 0.3127], ["Si", "2a", 0.3414, 0, 0.8926], ["Si", "2a", 0.4528, 0, 0.1852], ["Si", "2a", 0.5301, 0, 0.7793], ["Si", "2a", 0.5823, 0, 0.0718], ["Si", "2a", 0.6634, 0, 0.6761], ["Si", "2a", 0.7597, 0, 0.9702], ["Si", "2a", 0.7896, 0, 0.5454], ["Si", "2a", 0.9157, 0, 0.4161], ["Si", "2a", 0.9227, 0, 0.797]], "relaxed_in": "r²SCAN", "starting_structure": "a calculated one from the Materials Project"}, "notes_on_the_results": {"notes": ["Band gap in TASK, by VASP, on the structure that r²SCAN gave: 0.10 eV, indirect, from the zone-boundary point k = (1, 0, 0) to a point near k = (1, 0.15, 0). At their nearest, the two edges' k-points lie 0.30 Å⁻¹ apart. The least direct gap is 0.30 eV, at the zone-boundary point k = (1, 0, 0). Here k is in the reciprocal axes of the conventional cell.", "Band gap in r²SCAN itself, by our DFT code in the ground state: none, as the valence and conduction bands overlap, by at least 0.03 eV. The valence bands' top is at the zone-boundary point k = (1, 0, 0), and the conduction bands' bottom at a point near k = (1, 0.16, 0)."]}, "run_times": {"this_calculation": ["VASP, TASK ground state and band-edge search (22 atoms, 80 k-points): 31 min on 16 vCPUs (Intel Xeon)."]}}